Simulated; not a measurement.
{"material": "amorphous Si₀.₈In₀.₂O₁.₉ on In₂AsP", "family": "amorphous insulators on silicon, germanium and other cubic channels", "design": {"channel": "In2AsP", "host": "Si", "guest": "In", "share": 0.2, "nitrogen": 0}, "what": "one periodic stack of amorphous Si₀.₈In₀.₂O₁.₉ and In₂AsP(001), with two interfaces", "formula": "In60As20O126P20Si48", "method": "A stack is periodic, with two abrupt interfaces on In₂AsP(001), and has no native oxide, interlayer, hydrogen or fixed charge. Both of the channel's faces end in In. The insulator has just enough extra anions to take the electrons of the faces' cut bonds. The channel is an unstrained, ordered cell of eight atoms, and not a random alloy. The insulator was melted and quenched between the faces by the learned potential PET-MAD, with every mass set to 25 u, under restraints that keep the channel whole, its back bonds free of anions, the anions apart and the film unpolarised. Then r²SCAN relaxed it for up to about eight steps at one k-point, with the channel's inner planes held, and lined up the two sides by the potentials at their atoms. The insulator's edges are medians over 6 cells of the glass alone, which PET-MAD quenched and r²SCAN relaxed. They are from PBE0 with 1/ε∞ of exact exchange, in one snapshot of PET-MAD's zero-point and 300 K vibrations. The channel's edges are HSE06's at r²SCAN's lattice, with the valence edge raised as spin–orbit coupling raises r²SCAN's. The code is our DFT code, but for the channel's lattice and spin–orbit shift and the glass's ε∞, which are VASP's.", "check_against_measurements": {"summary": "This method failed its check, against internal photoemission from one group on 12 channels and photoemission from seven groups on silicon. Between channels, a change in the insulator's conduction edge over the channel's valence edge was 0.68 eV off (root mean square), where 0.5 was allowed and predicting no change gives 0.70. A change of insulator was 0.69 eV off for electrons, against 0.64, and 0.87 for holes, against 0.92. Without silica, both were about twice as far off as predicting no change. Against internal photoemission, the conduction edges of insulators other than silica lay 0.5 eV too low on silicon, on average, and 0.5 eV too high on germanium. Barriers for holes were 0.7 eV too high on average, and Al₂O₃'s and HfO₂'s on silicon 0.9 to 2.3 eV too high. Nine of the alloy channels weren't compared, SiGe among them. The channel's gap, which the barrier for electrons subtracts, is unchecked, as are the density, the permittivity and the bonds.", "properties": {}}, "caveats": ["The potential feels no long-range field, and it sets where the ions near the interface end up, and so the interface's dipole. Melting eight pairs again in r²SCAN moved their mean barriers by up to 0.7 eV, and the standard errors leave that out.", "A stack has a gap if r²SCAN gives it over 0.3 eV at its one k-point. The others are averaged in, and the mean is unsound if they are the majority.", "By our own rule, a cell is partly crystallised if its cations' strongest Bragg peak is over half a perfect crystal's. Glassy ones have 0.15 to 0.4 of it, and some lie between.", "The hybrid's gaps of these glasses can miss those of real films by about 2 eV either way. Silica's is 9.9 eV against a measured 8.9 (Afanas'ev and Stesmans, 2000)."], "this_stack": {"electron_barrier_ev": 1.756, "hole_barrier_ev": 4.593, "r2scan_gap_at_one_k_point_ev": 0.773}, "mean_of_all_stacks": {"electron_barrier_ev": 2.47, "hole_barrier_ev": 3.878, "percent_with_a_gap": 60.0}, "partly_crystallised": false, "strongest_bragg_peak_of_the_cations": 0.139, "mean_atom_of_the_channel_faces": {"bonds_to_insulator_anions": 2.438, "bonds_to_insulator_cations": 0.188, "bonds_along_the_face": 0.0, "share_with_under_four_bonds": 0.0}, "largest_force_left_ev_angstrom": 0.067, "quench_ps": 13.8, "structure_from_learned_potential": {"lattice_angstrom": [[12.012, 0.0, 0.0], [0.0, 12.012, 0.0], [0.0, 0.0, 35.214]], "sites_fractional": [["In", 0.9834, 0.9689, 0.4337], ["In", 0.2648, 0.2821, 0.4233], ["In", 0.0199, 0.5362, 0.4228], ["In", 0.25, 0.7675, 0.4354], ["In", 0.4923, 0.9865, 0.4051], ["In", 0.7441, 0.2499, 0.4331], ["In", 0.5094, 0.5065, 0.4258], ["In", 0.7559, 0.777, 0.4334], ["P", 0.1221, 0.3826, 0.3823], ["As", 0.3682, 0.1386, 0.3793], ["P", 0.1219, 0.8705, 0.3875], ["As", 0.3826, 0.6409, 0.3844], ["P", 0.6332, 0.3762, 0.3865], ["As", 0.8798, 0.1255, 0.3893], ["P", 0.6443, 0.8743, 0.3765], ["As", 0.8687, 0.6386, 0.383], ["In", 0.0032, 0.2494, 0.3428], ["In", 0.2377, 0.9961, 0.3416], ["In", 0.0062, 0.7505, 0.3406], ["In", 0.2552, 0.5085, 0.3429], ["In", 0.5132, 0.259, 0.3404], ["In", 0.7584, 0.0132, 0.3403], ["In", 0.5096, 0.7506, 0.3398], ["In", 0.7495, 0.5024, 0.3416], ["P", 0.125, 0.125, 0.2985], ["As", 0.375, 0.375, 0.2985], ["P", 0.125, 0.625, 0.2985], ["As", 0.375, 0.875, 0.2985], ["P", 0.625, 0.125, 0.2985], ["As", 0.875, 0.375, 0.2985], ["P", 0.625, 0.625, 0.2985], ["As", 0.875, 0.875, 0.2985], ["In", 0.004, 0.0, 0.2558], ["In", 0.246, 0.25, 0.2558], ["In", 0.004, 0.5, 0.2558], ["In", 0.246, 0.75, 0.2558], ["In", 0.504, 0.0, 0.2558], ["In", 0.746, 0.25, 0.2558], ["In", 0.504, 0.5, 0.2558], ["In", 0.746, 0.75, 0.2558], ["P", 0.125, 0.375, 0.2132], ["As", 0.375, 0.125, 0.2132], ["P", 0.125, 0.875, 0.2132], ["As", 0.375, 0.625, 0.2132], ["P", 0.625, 0.375, 0.2132], ["As", 0.875, 0.125, 0.2132], ["P", 0.625, 0.875, 0.2132], ["As", 0.875, 0.625, 0.2132], ["In", 0.004, 0.25, 0.1706], ["In", 0.246, 0.0, 0.1706], ["In", 0.004, 0.75, 0.1706], ["In", 0.246, 0.5, 0.1706], ["In", 0.504, 0.25, 0.1706], ["In", 0.746, 0.0, 0.1706], ["In", 0.504, 0.75, 0.1706], ["In", 0.746, 0.5, 0.1706], ["P", 0.125, 0.125, 0.1279], ["As", 0.375, 0.375, 0.1279], ["P", 0.125, 0.625, 0.1279], ["As", 0.375, 0.875, 0.1279], ["P", 0.625, 0.125, 0.1279], ["As", 0.875, 0.375, 0.1279], ["P", 0.625, 0.625, 0.1279], ["As", 0.875, 0.875, 0.1279], ["In", 0.0099, 0.9972, 0.0862], ["In", 0.2468, 0.2528, 0.0838], ["In", 0.9964, 0.512, 0.0878], ["In", 0.2511, 0.747, 0.0837], ["In", 0.5026, 0.9988, 0.0831], ["In", 0.7492, 0.244, 0.0869], ["In", 0.5014, 0.4995, 0.0848], ["In", 0.7462, 0.7505, 0.0855], ["P", 0.1178, 0.3899, 0.0493], ["As", 0.376, 0.1274, 0.0377], ["P", 0.1405, 0.8882, 0.0423], ["As", 0.3784, 0.6232, 0.0396], ["P", 0.6318, 0.3731, 0.0461], ["As", 0.8695, 0.1075, 0.0458], ["P", 0.6356, 0.8769, 0.0422], ["As", 0.885, 0.6408, 0.0407], ["In", 0.9864, 0.2608, 0.0152], ["In", 0.2516, 0.0007, 0.9911], ["In", 0.0113, 0.7815, 0.9993], ["In", 0.2318, 0.5046, 0.0004], ["In", 0.5483, 0.2201, 0.0049], ["In", 0.7723, 0.9795, 0.9933], ["In", 0.5351, 0.7392, 0.0012], ["In", 0.7689, 0.4867, 0.0068], ["O", 0.136, 0.0011, 0.6894], ["In", 0.8757, 0.2835, 0.7237], ["O", 0.3237, 0.7325, 0.7828], ["Si", 0.5656, 0.3732, 0.7079], ["O", 0.978, 0.4782, 0.4753], ["O", 0.0204, 0.8503, 0.4827], ["O", 0.3013, 0.2797, 0.5643], ["In", 0.1581, 0.256, 0.8535], ["O", 0.3826, 0.3865, 0.9093], ["O", 0.2341, 0.7764, 0.4936], ["Si", 0.9645, 0.4557, 0.8325], ["Si", 0.8193, 0.953, 0.5059], ["O", 0.4723, 0.6035, 0.8087], ["Si", 0.171, 0.7596, 0.711], ["Si", 0.7333, 0.5469, 0.8191], ["O", 0.8461, 0.8505, 0.6741], ["O", 0.8763, 0.7139, 0.8998], ["O", 0.8648, 0.351, 0.986], ["Si", 0.4718, 0.9971, 0.8862], ["O", 0.8239, 0.316, 0.4786], ["O", 0.9966, 0.668, 0.5287], ["O", 0.167, 0.2944, 0.7961], ["O", 0.8779, 0.6932, 0.464], ["Si", 0.9466, 0.3739, 0.5808], ["O", 0.2255, 0.2229, 0.9198], ["O", 0.8168, 0.28, 0.8978], ["O", 0.1871, 0.4096, 0.8744], ["O", 0.6264, 0.1683, 0.4646], ["Si", 0.7762, 0.4894, 0.6959], ["O", 0.5567, 0.5007, 0.4813], ["O", 0.1367, 0.1406, 0.532], ["O", 0.687, 0.5786, 0.7781], ["Si", 0.4614, 0.9558, 0.7987], ["O", 0.713, 0.0472, 0.6037], ["O", 0.7705, 0.4713, 0.6499], ["O", 0.931, 0.6481, 0.6488], ["Si", 0.4022, 0.1201, 0.6372], ["O", 0.3278, 0.0307, 0.66], ["Si", 0.9827, 0.668, 0.8764], ["In", 0.7953, 0.9888, 0.6474], ["Si", 0.1308, 0.1747, 0.4873], ["O", 0.2518, 0.55, 0.9313], ["Si", 0.0358, 0.5768, 0.6308], ["In", 0.6289, 0.1594, 0.766], ["O", 0.6664, 0.2684, 0.6425], ["Si", 0.1843, 0.5006, 0.6986], ["O", 0.5363, 0.0249, 0.7694], ["O", 0.105, 0.1838, 0.9802], ["Si", 0.2446, 0.8425, 0.786], ["O", 0.6437, 0.6056, 0.9832], ["O", 0.2059, 0.6296, 0.7109], ["O", 0.6761, 0.126, 0.9797], ["O", 0.2618, 0.3497, 0.9784], ["Si", 0.95, 0.7801, 0.659], ["Si", 0.9894, 0.2206, 0.6412], ["Si", 0.5119, 0.3678, 0.9164], ["O", 0.0629, 0.4845, 0.8038], ["O", 0.9883, 0.1336, 0.7297], ["O", 0.8384, 0.827, 0.5227], ["O", 0.197, 0.8899, 0.6243], ["Si", 0.2354, 0.9374, 0.6651], ["O", 0.4081, 0.853, 0.4372], ["O", 0.9603, 0.0877, 0.6526], ["O", 0.6946, 0.5918, 0.7069], ["O", 0.4462, 0.3953, 0.8278], ["O", 0.1573, 0.8205, 0.7516], ["O", 0.6011, 0.0307, 0.8998], ["O", 0.2577, 0.2072, 0.4757], ["In", 0.3258, 0.1314, 0.5403], ["Si", 0.711, 0.947, 0.9109], ["O", 0.9762, 0.9261, 0.7982], ["Si", 0.185, 0.6689, 0.9342], ["O", 0.816, 0.3489, 0.591], ["In", 0.6879, 0.1843, 0.9244], ["O", 0.65, 0.4673, 0.8422], ["O", 0.6015, 0.7472, 0.4575], ["O", 0.0891, 0.6773, 0.9031], ["O", 0.8173, 0.9387, 0.4584], ["O", 0.9854, 0.4914, 0.599], ["O", 0.5048, 0.0884, 0.525], ["O", 0.3398, 0.5567, 0.8633], ["O", 0.4438, 0.8724, 0.8994], ["Si", 0.1673, 0.4218, 0.7823], ["Si", 0.5728, 0.3575, 0.8367], ["O", 0.0913, 0.2223, 0.6718], ["Si", 0.2872, 0.4721, 0.8946], ["O", 0.1824, 0.5994, 0.4409], ["Si", 0.6607, 0.5729, 0.9385], ["Si", 0.9064, 0.2174, 0.8685], ["Si", 0.4674, 0.5449, 0.5117], ["O", 0.6943, 0.8865, 0.9508], ["O", 0.098, 0.0596, 0.465], ["O", 0.1846, 0.0122, 0.9337], ["O", 0.2022, 0.4844, 0.5673], ["O", 0.9624, 0.5319, 0.8711], ["O", 0.4128, 0.4503, 0.538], ["O", 0.2647, 0.7732, 0.9272], ["O", 0.1969, 0.4416, 0.4911], ["Si", 0.7734, 0.3452, 0.6342], ["O", 0.4999, 0.3999, 0.6697], ["O", 0.2164, 0.0989, 0.861], ["O", 0.5102, 0.8282, 0.8018], ["O", 0.8558, 0.1406, 0.8364], ["O", 0.8063, 0.0446, 0.9148], ["O", 0.9136, 0.0353, 0.5211], ["O", 0.5704, 0.302, 0.8798], ["Si", 0.2522, 0.097, 0.9049], ["O", 0.4673, 0.0111, 0.8408], ["O", 0.1309, 0.6597, 0.9768], ["O", 0.3327, 0.9464, 0.7835], ["Si", 0.1646, 0.2842, 0.9559], ["O", 0.9732, 0.3263, 0.848], ["O", 0.1716, 0.8561, 0.8238], ["O", 0.5489, 0.8371, 0.5797], ["Si", 0.475, 0.7673, 0.5507], ["O", 0.7983, 0.1784, 0.7609], ["O", 0.5341, 0.4655, 0.7394], ["In", 0.0947, 0.5333, 0.5258], ["O", 0.9417, 0.9191, 0.9698], ["O", 0.0137, 0.9154, 0.8742], ["O", 0.8792, 0.2853, 0.6588], ["O", 0.4155, 0.0842, 0.5932], ["O", 0.5201, 0.6866, 0.7441], ["O", 0.3419, 0.7703, 0.5621], ["O", 0.4653, 0.712, 0.95], ["O", 0.8466, 0.4762, 0.8119], ["O", 0.1205, 0.6712, 0.6129], ["O", 0.891, 0.4542, 0.7165], ["Si", 0.51, 0.8378, 0.4677], ["O", 0.2678, 0.9673, 0.5288], ["O", 0.7272, 0.8604, 0.8758], ["O", 0.0139, 0.2689, 0.6002], ["O", 0.0931, 0.5032, 0.664], ["Si", 0.2705, 0.5159, 0.464], ["Si", 0.1126, 0.8044, 0.6032], ["Si", 0.0384, 0.8641, 0.8336], ["Si", 0.9449, 0.3549, 0.4894], ["Si", 0.258, 0.8333, 0.5331], ["O", 0.7824, 0.5108, 0.9419], ["Si", 0.0518, 0.1015, 0.6908], ["O", 0.6957, 0.0055, 0.5173], ["O", 0.3451, 0.4316, 0.4369], ["O", 0.5131, 0.6424, 0.5401], ["O", 0.2918, 0.4354, 0.682], ["In", 0.9099, 0.3997, 0.9311], ["O", 0.0537, 0.7783, 0.6889], ["O", 0.9972, 0.7312, 0.8364], ["O", 0.5488, 0.279, 0.9485], ["O", 0.3636, 0.595, 0.4847], ["O", 0.36, 0.2441, 0.6481], ["O", 0.7534, 0.6627, 0.8412], ["O", 0.6186, 0.2748, 0.806], ["O", 0.1452, 0.4334, 0.7364], ["Si", 0.3154, 0.4114, 0.5677], ["O", 0.1334, 0.8313, 0.5583], ["In", 0.9121, 0.0724, 0.7865], ["O", 0.6634, 0.674, 0.909], ["Si", 0.5977, 0.0685, 0.4919], ["In", 0.5732, 0.005, 0.5754], ["O", 0.7028, 0.377, 0.7092], ["O", 0.7268, 0.1003, 0.6888], ["O", 0.5633, 0.2339, 0.7122], ["O", 0.568, 0.4862, 0.9239], ["O", 0.0385, 0.2663, 0.4758], ["In", 0.0753, 0.9767, 0.5215], ["O", 0.3691, 0.4363, 0.6107], ["O", 0.3826, 0.9011, 0.9733], ["O", 0.9896, 0.8404, 0.6188], ["Si", 0.4566, 0.7162, 0.7843], ["Si", 0.7534, 0.7287, 0.8812], ["O", 0.4696, 0.8371, 0.5107], ["In", 0.9986, 0.0081, 0.9212], ["O", 0.9677, 0.3779, 0.5361], ["O", 0.2696, 0.8302, 0.6898], ["Si", 0.3752, 0.3793, 0.6511], ["Si", 0.3807, 0.5124, 0.8222], ["O", 0.0078, 0.1666, 0.8931], ["O", 0.5267, 0.101, 0.6545], ["O", 0.3875, 0.0806, 0.9081], ["Si", 0.6059, 0.5835, 0.7425], ["O", 0.5591, 0.9682, 0.4623], ["Si", 0.9356, 0.7525, 0.5], ["Si", 0.3902, 0.8155, 0.9378], ["O", 0.0713, 0.3763, 0.9436], ["O", 0.2811, 0.49, 0.7924], ["Si", 0.6258, 0.1708, 0.6723]]}, "structure_after_r2scan": {"lattice_angstrom": [[12.012, 0.0, 0.0], [0.0, 12.012, 0.0], [0.0, 0.0, 35.214]], "sites_fractional": [["In", 0.9679, 0.9568, 0.4339], ["In", 0.2575, 0.2747, 0.4246], ["In", 0.0154, 0.5228, 0.4201], ["In", 0.2398, 0.7595, 0.4344], ["In", 0.4843, 0.9822, 0.4056], ["In", 0.7313, 0.2395, 0.4311], ["In", 0.503, 0.5021, 0.4273], ["In", 0.7379, 0.7745, 0.4343], ["P", 0.1196, 0.3739, 0.3813], ["As", 0.364, 0.1362, 0.38], ["P", 0.1136, 0.8676, 0.3877], ["As", 0.378, 0.636, 0.3852], ["P", 0.6271, 0.3744, 0.3864], ["As", 0.8738, 0.1192, 0.3899], ["P", 0.6374, 0.8717, 0.377], ["As", 0.8646, 0.6371, 0.3845], ["In", 0.9969, 0.2426, 0.3424], ["In", 0.2336, 0.993, 0.342], ["In", 0.0015, 0.7458, 0.3407], ["In", 0.2522, 0.505, 0.3427], ["In", 0.5094, 0.2557, 0.3404], ["In", 0.7546, 0.0094, 0.3402], ["In", 0.5045, 0.7457, 0.3398], ["In", 0.7481, 0.5009, 0.342], ["P", 0.125, 0.125, 0.2985], ["As", 0.375, 0.375, 0.2985], ["P", 0.125, 0.625, 0.2985], ["As", 0.375, 0.875, 0.2985], ["P", 0.625, 0.125, 0.2985], ["As", 0.875, 0.375, 0.2985], ["P", 0.625, 0.625, 0.2985], ["As", 0.875, 0.875, 0.2985], ["In", 0.004, 0.0, 0.2558], ["In", 0.246, 0.25, 0.2558], ["In", 0.004, 0.5, 0.2558], ["In", 0.246, 0.75, 0.2558], ["In", 0.504, 0.0, 0.2558], ["In", 0.746, 0.25, 0.2558], ["In", 0.504, 0.5, 0.2558], ["In", 0.746, 0.75, 0.2558], ["P", 0.125, 0.375, 0.2132], ["As", 0.375, 0.125, 0.2132], ["P", 0.125, 0.875, 0.2132], ["As", 0.375, 0.625, 0.2132], ["P", 0.625, 0.375, 0.2132], ["As", 0.875, 0.125, 0.2132], ["P", 0.625, 0.875, 0.2132], ["As", 0.875, 0.625, 0.2132], ["In", 0.004, 0.25, 0.1706], ["In", 0.246, 0.0, 0.1706], ["In", 0.004, 0.75, 0.1706], ["In", 0.246, 0.5, 0.1706], ["In", 0.504, 0.25, 0.1706], ["In", 0.746, 0.0, 0.1706], ["In", 0.504, 0.75, 0.1706], ["In", 0.746, 0.5, 0.1706], ["P", 0.125, 0.125, 0.1279], ["As", 0.375, 0.375, 0.1279], ["P", 0.125, 0.625, 0.1279], ["As", 0.375, 0.875, 0.1279], ["P", 0.625, 0.125, 0.1279], ["As", 0.875, 0.375, 0.1279], ["P", 0.625, 0.625, 0.1279], ["As", 0.875, 0.875, 0.1279], ["In", 0.0069, 0.9987, 0.0859], ["In", 0.2498, 0.249, 0.0844], ["In", 0.9967, 0.511, 0.0879], ["In", 0.2512, 0.7461, 0.0833], ["In", 0.501, 0.9996, 0.0837], ["In", 0.7498, 0.2423, 0.0859], ["In", 0.4985, 0.5012, 0.0847], ["In", 0.7448, 0.7501, 0.086], ["P", 0.1176, 0.3846, 0.0499], ["As", 0.3692, 0.1186, 0.038], ["P", 0.1338, 0.8851, 0.0419], ["As", 0.3761, 0.622, 0.0381], ["P", 0.623, 0.3674, 0.0455], ["As", 0.8644, 0.1013, 0.0434], ["P", 0.6281, 0.8711, 0.0423], ["As", 0.8777, 0.6345, 0.0408], ["In", 0.9883, 0.2544, 0.0159], ["In", 0.2284, 0.0076, 0.9903], ["In", 0.0012, 0.7748, 0.0013], ["In", 0.2281, 0.4984, 0.0012], ["In", 0.5374, 0.2135, 0.0048], ["In", 0.7558, 0.9675, 0.9922], ["In", 0.5328, 0.7374, 0.9976], ["In", 0.7611, 0.4803, 0.008], ["O", 0.1123, 0.9846, 0.688], ["In", 0.8439, 0.2559, 0.7201], ["O", 0.3024, 0.7163, 0.7785], ["Si", 0.541, 0.3549, 0.7065], ["O", 0.9678, 0.4692, 0.4734], ["O", 0.9986, 0.8389, 0.4837], ["O", 0.2875, 0.2699, 0.5622], ["In", 0.1405, 0.252, 0.8523], ["O", 0.366, 0.3829, 0.9068], ["O", 0.2167, 0.7662, 0.4928], ["Si", 0.9421, 0.4411, 0.8337], ["Si", 0.8035, 0.9461, 0.5082], ["O", 0.4493, 0.5866, 0.8052], ["Si", 0.1471, 0.7423, 0.7089], ["Si", 0.7091, 0.5281, 0.8182], ["O", 0.8223, 0.8315, 0.673], ["O", 0.8501, 0.7031, 0.8976], ["O", 0.8545, 0.3391, 0.9897], ["Si", 0.4439, 0.9815, 0.8831], ["O", 0.8109, 0.3083, 0.4761], ["O", 0.9739, 0.6545, 0.5291], ["O", 0.1458, 0.2819, 0.7947], ["O", 0.8478, 0.6854, 0.4666], ["Si", 0.9223, 0.3564, 0.5782], ["O", 0.2085, 0.2121, 0.9181], ["O", 0.7904, 0.2652, 0.8972], ["O", 0.1653, 0.4029, 0.8753], ["O", 0.6141, 0.1597, 0.4641], ["Si", 0.7541, 0.4667, 0.6934], ["O", 0.5441, 0.4894, 0.4834], ["O", 0.1195, 0.1326, 0.5318], ["O", 0.6687, 0.5577, 0.7762], ["Si", 0.4376, 0.9384, 0.7956], ["O", 0.6881, 0.038, 0.6051], ["O", 0.7459, 0.45, 0.6475], ["O", 0.9064, 0.6283, 0.6481], ["Si", 0.3786, 0.1041, 0.6357], ["O", 0.3015, 0.0141, 0.6571], ["Si", 0.9603, 0.6557, 0.8768], ["In", 0.7706, 0.9695, 0.6468], ["Si", 0.1154, 0.1644, 0.4869], ["O", 0.2336, 0.5452, 0.9295], ["Si", 0.0108, 0.5576, 0.6295], ["In", 0.6033, 0.1417, 0.7647], ["O", 0.6382, 0.2516, 0.6401], ["Si", 0.1593, 0.4835, 0.6972], ["O", 0.5105, 0.0075, 0.7657], ["O", 0.1231, 0.1704, 0.9854], ["Si", 0.2216, 0.8247, 0.7834], ["O", 0.6326, 0.5957, 0.982], ["O", 0.1828, 0.6128, 0.7088], ["O", 0.6644, 0.1171, 0.9791], ["O", 0.2597, 0.3483, 0.9746], ["Si", 0.9254, 0.7607, 0.6573], ["Si", 0.9629, 0.2001, 0.6381], ["Si", 0.4909, 0.3488, 0.9158], ["O", 0.0371, 0.4679, 0.8034], ["O", 0.9614, 0.1135, 0.7273], ["O", 0.8191, 0.82, 0.525], ["O", 0.1692, 0.8712, 0.6234], ["Si", 0.2105, 0.9204, 0.6633], ["O", 0.3927, 0.8527, 0.4377], ["O", 0.9362, 0.0666, 0.6501], ["O", 0.6751, 0.5704, 0.705], ["O", 0.418, 0.3799, 0.8255], ["O", 0.1326, 0.8028, 0.7496], ["O", 0.5717, 0.0132, 0.8987], ["O", 0.2443, 0.1931, 0.476], ["In", 0.3082, 0.1215, 0.5378], ["Si", 0.6789, 0.9266, 0.9105], ["O", 0.9534, 0.9081, 0.7965], ["Si", 0.1631, 0.6606, 0.935], ["O", 0.7908, 0.3305, 0.5876], ["In", 0.6624, 0.164, 0.9228], ["O", 0.6209, 0.4519, 0.8404], ["O", 0.5811, 0.737, 0.4566], ["O", 0.0613, 0.6688, 0.9058], ["O", 0.8018, 0.936, 0.4608], ["O", 0.96, 0.4709, 0.5985], ["O", 0.4869, 0.0812, 0.5235], ["O", 0.3173, 0.548, 0.8604], ["O", 0.4141, 0.858, 0.8964], ["Si", 0.1414, 0.4091, 0.7808], ["Si", 0.5445, 0.3415, 0.835], ["O", 0.0633, 0.2046, 0.6693], ["Si", 0.2684, 0.4668, 0.8934], ["O", 0.1743, 0.5908, 0.4396], ["Si", 0.6494, 0.5511, 0.9388], ["Si", 0.8855, 0.2029, 0.87], ["Si", 0.4534, 0.5371, 0.5126], ["O", 0.6643, 0.8702, 0.9512], ["O", 0.0811, 0.0481, 0.4659], ["O", 0.1561, 0.0023, 0.9315], ["O", 0.1796, 0.471, 0.566], ["O", 0.9428, 0.5203, 0.8712], ["O", 0.3949, 0.4464, 0.5395], ["O", 0.2384, 0.7677, 0.9277], ["O", 0.1868, 0.4337, 0.4899], ["Si", 0.7468, 0.3254, 0.6306], ["O", 0.4745, 0.384, 0.6688], ["O", 0.179, 0.0903, 0.8591], ["O", 0.4872, 0.8114, 0.7986], ["O", 0.8428, 0.1281, 0.8359], ["O", 0.7768, 0.0217, 0.9132], ["O", 0.8978, 0.0255, 0.5254], ["O", 0.5444, 0.2858, 0.8778], ["Si", 0.2226, 0.0843, 0.9023], ["O", 0.4457, 0.9943, 0.8375], ["O", 0.1169, 0.6486, 0.9783], ["O", 0.3085, 0.9293, 0.7809], ["Si", 0.1626, 0.2724, 0.9568], ["O", 0.9559, 0.3126, 0.8507], ["O", 0.1503, 0.8379, 0.8216], ["O", 0.5292, 0.8296, 0.5804], ["Si", 0.4578, 0.7591, 0.5508], ["O", 0.7729, 0.1576, 0.7608], ["O", 0.5133, 0.4473, 0.7383], ["In", 0.0778, 0.5242, 0.5232], ["O", 0.9203, 0.9044, 0.9693], ["O", 0.9929, 0.9027, 0.8718], ["O", 0.8508, 0.262, 0.6552], ["O", 0.3945, 0.0723, 0.5916], ["O", 0.5029, 0.6689, 0.7416], ["O", 0.3242, 0.758, 0.5615], ["O", 0.4407, 0.7117, 0.9507], ["O", 0.8222, 0.455, 0.8139], ["O", 0.0951, 0.6523, 0.6117], ["O", 0.8677, 0.4265, 0.7135], ["Si", 0.4938, 0.8307, 0.4679], ["O", 0.2458, 0.9551, 0.5306], ["O", 0.6906, 0.839, 0.8755], ["O", 0.9873, 0.2486, 0.5972], ["O", 0.0695, 0.4848, 0.6625], ["Si", 0.2615, 0.5086, 0.4632], ["Si", 0.0868, 0.7851, 0.6016], ["Si", 0.0172, 0.8475, 0.832], ["Si", 0.9316, 0.3462, 0.4872], ["Si", 0.2382, 0.8202, 0.533], ["O", 0.7736, 0.4955, 0.9419], ["Si", 0.0266, 0.0835, 0.6885], ["O", 0.6796, 0.0006, 0.5193], ["O", 0.3386, 0.4242, 0.4371], ["O", 0.4997, 0.6354, 0.5406], ["O", 0.2667, 0.4158, 0.682], ["In", 0.8914, 0.3715, 0.934], ["O", 0.0304, 0.7611, 0.6866], ["O", 0.9783, 0.7151, 0.8362], ["O", 0.5178, 0.2513, 0.946], ["O", 0.3528, 0.5884, 0.4846], ["O", 0.3363, 0.2277, 0.6471], ["O", 0.7283, 0.6455, 0.8393], ["O", 0.5899, 0.2592, 0.8038], ["O", 0.1176, 0.4199, 0.7353], ["Si", 0.295, 0.4015, 0.5669], ["O", 0.113, 0.8138, 0.5574], ["In", 0.893, 0.0573, 0.7861], ["O", 0.6409, 0.6469, 0.9072], ["Si", 0.5843, 0.0611, 0.4918], ["In", 0.553, 0.9965, 0.5737], ["O", 0.6782, 0.3559, 0.7069], ["O", 0.7049, 0.0883, 0.6876], ["O", 0.5377, 0.2161, 0.7107], ["O", 0.5592, 0.4575, 0.9276], ["O", 0.0266, 0.2579, 0.4742], ["In", 0.0583, 0.9664, 0.5217], ["O", 0.3424, 0.4237, 0.6108], ["O", 0.3578, 0.9093, 0.9691], ["O", 0.9631, 0.82, 0.6169], ["Si", 0.4352, 0.6993, 0.7808], ["Si", 0.7261, 0.7093, 0.8797], ["O", 0.4539, 0.8302, 0.511], ["In", 0.9727, 0.9882, 0.9201], ["O", 0.9487, 0.3657, 0.5341], ["O", 0.246, 0.8139, 0.6883], ["Si", 0.35, 0.3628, 0.6505], ["Si", 0.3561, 0.4989, 0.8197], ["O", 0.9763, 0.1524, 0.8986], ["O", 0.5012, 0.0821, 0.6544], ["O", 0.3578, 0.0672, 0.9022], ["Si", 0.5871, 0.5642, 0.7407], ["O", 0.5498, 0.9582, 0.4629], ["Si", 0.9123, 0.7424, 0.5015], ["Si", 0.3637, 0.8128, 0.9374], ["O", 0.0533, 0.3499, 0.9489], ["O", 0.2547, 0.4787, 0.7904], ["Si", 0.601, 0.1542, 0.6705]]}, "definitions": "The barrier for holes is the channel's valence edge less the insulator's, and that for electrons is the insulator's conduction edge less the channel's. By our own rule, the glass's valence edge passes over one filled level for every 20 anions, which in oxides usually puts it 0.2 to 0.7 eV under the highest, and with nitrogen can put it further. Its conduction edge passes over up to as many empty levels that are spread over fewer than ten atoms.", "run_times": ["r²SCAN and HSE06 on the channel's crystal in our DFT code (8 atoms): 118 s on 16 vCPUs (AMD EPYC).", "melt, quench and vibrations of the glass with PET-MAD, 6 runs (116 atoms): 4,463 to 4,695 s each on 4 vCPUs (AMD EPYC).", "r²SCAN relaxation of the glass in our DFT code, 6 runs (116 atoms): 132 to 743 s each on 16 vCPUs (AMD EPYC, Intel Xeon).", "levels of the glass in our DFT code, once with HSE06 and twice with dielectric-dependent PBE0, 6 runs (116 atoms): 223 to 407 s each on 16 vCPUs (AMD EPYC).", "melt and quench of the insulator on the channel with PET-MAD, 10 runs (274 atoms): 714 to 2,094 s each on 16 vCPUs (AMD EPYC, Intel Xeon).", "r²SCAN relaxation of the stack in our DFT code, 10 runs (274 atoms): 287 to 1,217 s each on 16 vCPUs (AMD EPYC, Intel Xeon)."]}